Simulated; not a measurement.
{"material": "amorphous SiO₂/largely crystalline HfO₂ with an oxide layer of 75% Al and 25% Ac", "family": "dipole layers between amorphous silica and largely crystalline hafnia", "design": {"dopant": "Ac", "codopant": "Al", "share": 75}, "added_cations_1e14_per_cm2": {"Ac": 1.81, "Al": 5.44}, "method": "Learned potentials made this structure. NEP89 quenched the two films, and PET-MAD relaxed them, and then, with every mass set to 25 u, melted the middle of the stack at 5000 K, held it at 3200 K for 4.5 ps, cooled it to 1400 K in 9 ps and then to 100 K, and relaxed it. r²SCAN at 500 eV (PAW, Γ point, dipole correction) then relaxed it for up to 12 steps, towards 0.12 eV/Å. Atoms tagged 0 stayed where the potentials put them, and those tagged 2 moved as one body. The undoped stacks' and crystalline oxides' values were calculated beforehand in the DFT code, with the same PAW files. A threshold shift is the vacuum step of a blank, which is the same stack with a layer of HfO₂, less this stack's.", "check_against_measurements": "This method missed its check: for six elements, differences between mean shifts were 0.32 V off, where 0.25 was allowed and predicting no change gives 0.44. That supports a large change's direction, and not its size. The other quantities are unchecked. No measured shift was compared for Ac. Measured with Al alone, in other stacks: +40 mV for each 10¹⁴/cm² (Suarez-Segovia et al., IEEE Electron Device Letters), and +0.12 V for 0.56 nm of its oxide (Zheng et al., IEEE Transactions on Electron Devices, 2022).", "limits": "There is no silicon channel, gate metal or fixed charge, and the layer was put at the interface by hand. The potentials have no explicit long-range electrostatics. PET-MAD's energies favour large dipoles more than r²SCAN's do, so it probably exaggerates differences between layers. The slab's free faces can set its gap. The melt's height is fixed by an assumed volume for each oxide, which the added thickness mostly repeats.", "note": "This is one small glass. Its step scatters from glass to glass by 0.6 to 1.2 V, depending on the layer, so only the mean of many is a prediction. A state's shares are as the DFT code divides it among the atoms, and another division would give other shares.", "zero_of_the_shifts": "The blank only adds HfO₂ to HfO₂, which should shift nothing, yet its vacuum step lies 0.26 ± 0.05 V from that of the stack with no layer, for an unknown cause. So the zero of these shifts is unsure by about that much, and those from the blank were mostly more negative than the measured ones. This layer's mean shift is negative from the blank and positive from the stack with no layer, so the calculation doesn't show which way it moves a threshold.", "threshold_shift_of_all_cells_V": {"mean": -0.082, "standard_error": 0.082, "cells": 128, "mean_from_the_stack_with_no_layer": 0.183}, "r2SCAN": {"vacuum_step_hafnia_less_silica_eV": -3.164, "slab_gap_eV": 3.052, "highest_filled_state_shares": {"Si": 0.04, "O": 0.94, "Hf": 0.0, "Ac": 0.02, "Al": 0.0}, "lowest_empty_state_shares": {"Si": 0.0, "O": 0.42, "Hf": 0.58, "Ac": 0.0, "Al": 0.0}, "threshold_shift_V": 1.231, "largest_force_left_eV_per_angstrom": 0.107, "dopants": {"Ac": {"effective_coordination_number": 5.76, "oxygen_bond_angstrom": 2.602, "share_of_its_oxygens_on_Si": 0.57, "share_of_its_oxygens_on_Hf": 0.57}, "Al": {"effective_coordination_number": 4.23, "oxygen_bond_angstrom": 1.788, "share_of_its_oxygens_on_Si": 0.41, "share_of_its_oxygens_on_Hf": 0.59}}, "Si_O_Si_bridges": 42, "oxygens_on_one_Si": 12, "O_O_bonds": 0}, "structure_from_the_learned_potentials": {"cell_angstrom": [10.5, 10.5, 29.0], "elements": "Si O O O O Si Si O O O Si O Si O O Si Si O Si Si O O O O O O O Si O O Si O O O O O O O Si O Si Si O O Si O Si O O O O Si O O O O Si O O O Si O O Si O O Si O O Si Si Si O Hf Hf O O O O O O O O Hf O Hf O O O O O Hf O Hf O Hf O O O O O Hf Hf O O Hf Hf O O O O O Hf Hf O O O O Hf Hf O O O O Hf Hf O O O O Hf Hf O O Hf Hf O Hf Hf O O O Hf O O O O O O O Ac O O O O Ac Al Al Al O Al O Al Al", "tags": "00000101101101110010101010110010110000110110010101101101111000011010010022122212111111222121212112212111221211122211112212211211122222211221221111111111111111111111", "positions_angstrom": [[2.89, 8.423, 5.98], [7.888, 6.806, 6.329], [8.286, 2.009, 7.307], [9.665, 8.575, 5.832], [4.387, 8.602, 5.405], [5.744, 0.175, 14.412], [6.776, 9.222, 8.862], [4.243, 3.407, 9.993], [0.244, 3.744, 13.083], [8.072, 8.752, 7.998], [9.697, 9.792, 13.383], [8.063, 6.667, 10.752], [1.938, 3.24, 7.047], [7.01, 10.131, 10.183], [5.948, 3.623, 12.608], [8.869, 5.391, 10.171], [1.843, 8.073, 8.522], [3.144, 2.26, 6.568], [5.783, 3.347, 14.186], [1.388, 6.0, 6.522], [6.422, 2.095, 10.652], [4.971, 0.527, 5.815], [1.415, 6.123, 12.906], [1.742, 9.541, 5.623], [10.332, 5.34, 10.865], [8.966, 5.626, 8.517], [8.043, 4.126, 10.794], [7.204, 3.071, 11.703], [0.643, 9.047, 7.98], [0.4, 2.81, 6.743], [0.63, 1.178, 10.221], [2.182, 4.626, 6.284], [2.901, 8.783, 12.361], [8.133, 2.36, 12.811], [7.006, 9.18, 5.57], [5.868, 2.868, 6.26], [1.496, 6.551, 8.054], [10.315, 5.756, 6.225], [1.598, 8.927, 11.488], [6.149, 7.825, 9.456], [8.16, 8.385, 6.404], [6.986, 9.781, 11.796], [6.012, 0.1, 12.804], [10.125, 0.452, 6.353], [8.85, 5.644, 6.893], [2.167, 1.731, 10.324], [0.329, 9.528, 6.442], [0.842, 10.189, 10.821], [4.987, 1.571, 8.319], [10.166, 2.01, 11.124], [1.883, 8.018, 10.136], [9.874, 1.693, 7.324], [0.329, 8.653, 12.716], [6.408, 8.271, 11.986], [2.157, 7.042, 5.545], [4.572, 4.32, 14.674], [6.495, 7.072, 10.83], [2.164, 4.27, 11.236], [5.397, 6.055, 11.329], [5.635, 9.435, 7.735], [4.702, 1.822, 6.726], [6.578, 3.609, 8.621], [3.113, 8.473, 7.597], [0.854, 4.824, 12.05], [7.054, 10.191, 15.291], [1.97, 3.516, 8.632], [2.645, 3.26, 10.073], [10.328, 1.296, 8.809], [8.047, 4.34, 6.429], [5.539, 2.648, 9.421], [7.188, 3.207, 7.151], [5.518, 9.542, 6.122], [3.518, 2.322, 21.767], [0.017, 0.852, 23.16], [2.028, 6.944, 17.011], [7.013, 2.322, 21.772], [5.262, 4.809, 23.537], [5.268, 7.25, 23.588], [8.264, 6.105, 19.093], [5.269, 10.059, 23.533], [0.286, 7.572, 17.989], [6.562, 7.048, 14.698], [9.322, 4.367, 16.156], [3.428, 9.813, 19.294], [1.793, 5.051, 16.457], [10.459, 2.73, 19.362], [0.014, 4.85, 21.58], [0.012, 7.573, 21.775], [0.022, 10.101, 21.576], [9.976, 9.941, 17.256], [1.77, 10.056, 23.531], [3.831, 6.365, 19.987], [3.514, 4.85, 21.582], [4.356, 4.832, 16.609], [0.015, 2.324, 21.774], [6.972, 4.462, 19.115], [1.675, 9.027, 19.958], [3.515, 7.571, 21.778], [8.763, 4.809, 23.536], [3.801, 3.178, 17.476], [7.019, 7.569, 21.769], [3.583, 2.424, 19.234], [10.334, 6.416, 19.644], [1.826, 6.422, 19.931], [1.769, 1.998, 23.584], [3.518, 0.852, 23.158], [8.017, 5.656, 15.285], [8.761, 7.254, 23.595], [4.62, 9.614, 14.94], [9.048, 8.383, 19.902], [8.678, 3.488, 19.999], [3.521, 10.096, 21.577], [7.016, 6.103, 23.164], [8.764, 3.439, 22.062], [5.278, 3.484, 19.96], [7.231, 2.32, 18.133], [4.92, 8.371, 19.899], [1.844, 3.265, 19.995], [7.014, 0.854, 23.163], [8.765, 8.689, 22.06], [5.958, 8.182, 17.064], [1.763, 4.806, 23.536], [8.769, 10.062, 23.528], [5.818, 6.124, 19.579], [7.043, 0.946, 19.549], [1.764, 8.687, 22.06], [7.212, 9.767, 18.72], [4.927, 0.805, 19.421], [6.242, 4.916, 17.249], [5.263, 2.002, 23.59], [5.264, 3.441, 22.062], [5.268, 8.687, 22.061], [1.759, 7.248, 23.59], [7.016, 10.099, 21.579], [0.01, 6.102, 23.166], [6.961, 7.733, 18.828], [3.626, 6.072, 18.07], [1.766, 3.44, 22.06], [3.512, 6.101, 23.167], [2.268, 0.896, 18.949], [8.763, 2.002, 23.589], [7.016, 4.847, 21.581], [10.36, 9.747, 19.184], [0.115, 2.479, 17.397], [9.288, 6.251, 13.993], [3.179, 8.82, 17.521], [0.84, 7.617, 15.464], [9.297, 8.977, 14.717], [10.162, 0.802, 13.771], [0.069, 4.722, 18.63], [8.527, 1.867, 16.131], [8.394, 7.49, 16.605], [3.688, 6.964, 15.675], [8.513, 9.861, 12.293], [7.153, 3.812, 14.924], [4.214, 6.936, 13.122], [9.946, 8.412, 16.365], [7.159, 8.407, 15.661], [9.877, 2.271, 12.76], [9.34, 0.954, 19.544], [0.347, 4.213, 16.946], [5.55, 1.78, 14.694], [4.409, 8.486, 16.286], [0.277, 7.122, 13.826]]}, "structure_after_r2SCAN": {"cell_angstrom": [10.5, 10.5, 29.0], "elements": "Si O O O O Si Si O O O Si O Si O O Si Si O Si Si O O O O O O O Si O O Si O O O O O O O Si O Si Si O O Si O Si O O O O Si O O O O Si O O O Si O O Si O O Si O O Si Si Si O Hf Hf O O O O O O O O Hf O Hf O O O O O Hf O Hf O Hf O O O O O Hf Hf O O Hf Hf O O O O O Hf Hf O O O O Hf Hf O O O O Hf Hf O O O O Hf Hf O O Hf Hf O Hf Hf O O O Hf O O O O O O O Ac O O O O Ac Al Al Al O Al O Al Al", "tags": "00000101101101110010101010110010110000110110010101101101111000011010010022122212111111222121212112212111221211122211112212211211122222211221221111111111111111111111", "positions_angstrom": [[2.89, 8.423, 5.98], [7.888, 6.806, 6.329], [8.286, 2.009, 7.307], [9.665, 8.575, 5.832], [4.387, 8.602, 5.405], [5.695, 0.561, 14.225], [6.776, 9.222, 8.862], [4.266, 3.412, 10.007], [0.261, 3.907, 13.122], [8.072, 8.752, 7.998], [9.669, 9.959, 13.282], [8.13, 6.742, 10.792], [1.938, 3.24, 7.047], [6.991, 10.221, 10.099], [6.019, 3.794, 12.422], [8.927, 5.478, 10.16], [1.843, 8.073, 8.522], [3.144, 2.26, 6.568], [5.754, 3.671, 13.984], [1.388, 6.0, 6.522], [6.496, 2.128, 10.621], [4.971, 0.527, 5.815], [1.485, 6.255, 12.867], [1.742, 9.541, 5.623], [10.389, 5.459, 10.864], [8.966, 5.626, 8.517], [8.129, 4.183, 10.722], [7.279, 3.152, 11.62], [0.643, 9.047, 7.98], [0.4, 2.81, 6.743], [0.659, 1.271, 10.187], [2.182, 4.626, 6.284], [2.818, 9.048, 12.316], [8.21, 2.492, 12.77], [7.006, 9.18, 5.57], [5.868, 2.868, 6.26], [1.496, 6.551, 8.054], [10.315, 5.756, 6.225], [1.511, 9.062, 11.448], [6.181, 7.84, 9.48], [8.16, 8.385, 6.404], [6.973, 9.953, 11.709], [5.997, 0.348, 12.64], [10.125, 0.452, 6.353], [8.85, 5.644, 6.893], [2.234, 1.704, 10.283], [0.329, 9.528, 6.442], [0.692, 10.292, 10.828], [4.987, 1.571, 8.319], [10.33, 2.287, 11.05], [1.828, 8.103, 10.142], [9.874, 1.693, 7.324], [0.264, 8.766, 12.701], [6.45, 8.434, 11.96], [2.157, 7.042, 5.545], [4.628, 4.774, 14.411], [6.568, 7.162, 10.876], [2.17, 4.266, 11.238], [5.466, 6.17, 11.394], [5.635, 9.435, 7.735], [4.702, 1.822, 6.726], [6.578, 3.609, 8.621], [3.113, 8.473, 7.597], [0.904, 4.932, 12.037], [7.03, 10.673, 15.103], [1.97, 3.516, 8.632], [2.666, 3.261, 10.067], [10.328, 1.296, 8.809], [8.047, 4.34, 6.429], [5.552, 2.646, 9.415], [7.188, 3.207, 7.151], [5.518, 9.542, 6.122], [3.643, 2.971, 21.535], [0.142, 1.5, 22.928], [2.105, 7.367, 17.02], [7.139, 2.97, 21.54], [5.388, 5.458, 23.305], [5.394, 7.899, 23.356], [8.465, 6.645, 18.941], [5.395, 10.707, 23.301], [0.319, 8.171, 17.837], [6.652, 7.448, 14.626], [9.192, 4.778, 16.243], [3.54, 10.423, 19.035], [1.762, 5.579, 16.27], [10.615, 3.289, 19.137], [0.14, 5.498, 21.348], [0.137, 8.222, 21.543], [0.148, 10.75, 21.344], [10.063, 10.477, 16.989], [1.895, 10.705, 23.299], [4.059, 7.005, 19.713], [3.64, 5.499, 21.349], [4.581, 5.398, 16.342], [0.141, 2.973, 21.542], [7.147, 5.023, 18.864], [1.793, 9.672, 19.749], [3.641, 8.22, 21.545], [8.889, 5.458, 23.303], [4.039, 3.73, 17.197], [7.145, 8.218, 21.536], [3.732, 3.052, 18.961], [10.437, 6.966, 19.463], [2.021, 7.088, 19.39], [1.895, 2.646, 23.351], [3.644, 1.5, 22.926], [7.916, 5.946, 15.195], [8.887, 7.902, 23.363], [4.567, 10.028, 14.75], [9.152, 9.014, 19.694], [8.819, 4.065, 19.789], [3.647, 10.744, 21.344], [7.141, 6.752, 22.932], [8.889, 4.088, 21.83], [5.39, 4.163, 19.734], [7.303, 2.93, 17.972], [4.986, 8.992, 19.697], [1.993, 3.87, 19.775], [7.14, 1.502, 22.93], [8.89, 9.338, 21.828], [6.016, 8.747, 16.842], [1.888, 5.454, 23.304], [8.895, 10.711, 23.296], [6.015, 6.77, 19.27], [7.148, 1.519, 19.336], [1.89, 9.336, 21.827], [7.336, 10.383, 18.446], [5.043, 1.426, 19.219], [6.479, 5.554, 16.976], [5.389, 2.651, 23.358], [5.39, 4.09, 21.83], [5.394, 9.336, 21.829], [1.885, 7.897, 23.357], [7.142, 10.748, 21.347], [0.136, 6.75, 22.933], [7.208, 8.316, 18.452], [3.822, 6.448, 17.874], [1.892, 4.088, 21.828], [3.638, 6.75, 22.935], [2.417, 1.522, 18.669], [8.889, 2.651, 23.357], [7.142, 5.496, 21.348], [10.474, 10.318, 18.913], [0.276, 3.001, 17.203], [9.388, 6.508, 14.091], [3.262, 9.282, 17.364], [0.892, 8.041, 15.382], [9.126, 9.267, 14.66], [10.24, 0.934, 13.644], [0.198, 5.276, 18.452], [8.629, 2.225, 15.954], [8.392, 8.07, 16.674], [3.765, 7.362, 15.575], [8.504, 10.071, 12.192], [7.127, 4.105, 14.76], [4.161, 7.197, 13.004], [10.009, 8.844, 16.25], [7.311, 8.89, 15.43], [9.958, 2.421, 12.677], [9.465, 1.526, 19.286], [0.342, 4.728, 16.748], [5.386, 2.147, 14.469], [4.455, 8.929, 16.092], [0.399, 7.277, 13.824]]}, "run_times": ["melt and quench of 2 cells with the learned potential PET-MAD, 64 runs (164 atoms): 2,962 to 7,570 s each on 4 vCPUs (AMD EPYC).", "r²SCAN relaxation, 128 runs (164 atoms): 256 to 1,338 s each on 16 vCPUs (AMD EPYC, Intel Xeon).", "HSE06 single point, 4 runs (164 atoms): 573 to 1,251 s each on 16 vCPUs (AMD EPYC, Intel Xeon)."]}